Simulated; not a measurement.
{"formula": "V2Mo5Cr", "space_group": "Pbam", "property": "electric field gradients and quadrupole couplings", "method": {"name": "r²SCAN", "program": "dft", "known_error": "In our tests on 74 crystals, none a known magnet or with a U, 83 quadrupole couplings lay typically 10% from the measured ones, but small ones can be far off, and in four salts with nearly degenerate d orbitals Fe's Mössbauer splittings were mostly 1.6 to 3 times too large."}, "notes": ["The gradients are for atoms at rest. Vzz is the tensor's principal value of largest size. A coupling is the size of eQVzz/h, for the isotope's tabulated quadrupole moment Q (Stone, IAEA, INDC(NDS)-0833, 2021). A site's number counts its element's sites in the structure's order.", "The gradients are those of the magnetic state, whose order, uneven filling of the orbitals or slight distortion can give a site a gradient or an asymmetry that the structure's symmetry forbids. Where it makes a site's atoms differ, the largest is given. An NQR line leaves out the hyperfine field of that order, which would split it.", "The remaining notes are on the crystal's structure and ground state.", "r²SCAN puts the magnetic metals Cr, Fe and Co too low in energy beside many of their compounds, so one that has been made can seem unstable, most of all where that element is among its competing phases.", "r²SCAN can give a metal moments that are too large, or that the real one lacks, and can choose the wrong order."], "caution": "Some of these results are doubtful; see the notes after them.", "structure": {"cell": {"a": 6.149, "b": 12.307, "c": 3.086}, "sites": [["V", "4g", 0.2482, 0.1243, 0], ["Mo", "2b", 0, 0, 0.5], ["Mo", "4g", 0.2428, 0.3773, 0], ["Mo", "4h", 0.0048, 0.7485, 0.5], ["Cr", "2d", 0, 0.5, 0.5]], "relaxed_in": "r²SCAN", "starting_structure": "a calculated one from the Alexandria database"}, "values": {"sites": {"V": {"Vzz_1e21_V_per_m2": 0.26, "asymmetry": 0.77, "Vzz_axis": "at 89° to its shortest bond (to Mo)", "isotope": "51V", "quadrupole_coupling_size_MHz": 0.325, "highest_NQR_line_MHz": 0.065}, "Mo1": {"Vzz_1e21_V_per_m2": 1.96, "asymmetry": 0.58, "isotope": "95Mo", "quadrupole_coupling_size_MHz": 1.04, "highest_NQR_line_MHz": 0.296}, "Mo2": {"Vzz_1e21_V_per_m2": null}, "Mo3": {"Vzz_1e21_V_per_m2": 1.11, "asymmetry": 0.53, "isotope": "95Mo", "quadrupole_coupling_size_MHz": 0.589, "highest_NQR_line_MHz": 0.168}, "Cr": {"Vzz_1e21_V_per_m2": 1.32, "asymmetry": 0.18, "isotope": "53Cr", "quadrupole_coupling_size_MHz": 4.78, "highest_NQR_line_MHz": 2.4}}}, "ground_state": {"method": "r²SCAN", "program": "dft", "energy_above_hull_meV_per_atom": 71, "magnetic_order": "antiferromagnetic"}, "notes_on_the_results": {"notes": ["In 10²¹ V/m², Vzz comes out as −0.31 (asymmetry 0.53) at Mo2. That isn't given as a value, since it changes much with the k-points.", "At V, a coarser mesh of k-points changes the gradient by 16%.", "By Löwdin's projections, V's d orbitals hold 3.86 electrons, and dxy + dx²−y² − (dxz + dyz)/2 − dz² is +0.03, with z along the axis of Vzz. These counts move charge from anions to cations, so they compare only between sites with like neighbours, and to about 0.03 electron. A positive imbalance makes Vzz more positive, but uneven p orbitals, which aren't counted, often outweigh it.", "At Mo1, Mo3 and Cr, a coarser mesh of k-points may change the gradient by up to a quarter, or by 0.04 × 10²¹ V/m² where it is small."]}, "run_times": {"this_property": ["r²SCAN single point with electric field gradients, 2 runs (16 atoms, spin-polarised): 2.5 min (360 k-points) and 4.7 min (840 k-points) on 16 vCPUs (Intel Xeon).", "r²SCAN single point (16 atoms, 360 k-points, spin-polarised): 2.7 min on 16 vCPUs (Intel Xeon).", "Together these used 2.6 vCPU-hours."]}}